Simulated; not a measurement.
{"formula": "Cu2CoO3", "space_group": "Pmmn", "property": "magnetic ground state among collinear orders", "method": {"name": "r²SCAN+U (U = 2.3 eV on Co)", "program": "dft", "known_error": "On oxides and halides with a U in our tests, it told rightly whether a magnet has a net moment or is an antiferromagnet in 158 of 184, missed measured ordered moments by 0.3 μB on average, and gave an order to 10 of 11 that really have none. Its competing phases and elements may have used one too. Put on one zero, their energies agreed within 0.13 meV per atom in nine of ten, but about one magnetic run in fifty ended in another state."}, "notes": ["The moments are spins alone, and a site's is that within a sphere whose radius is about 0.4 of its atom's shortest bond.", "A label such as O2 counts that element's sites, in the structure's order.", "r²SCAN binds monovalent Cu in oxides too weakly against divalent Cu and the metal, by about 0.1 eV for each Cu atom in our test against measurement. So it makes Cu₂O unstable against CuO and Cu, though the real one is stable."], "caution": "Some of these results are doubtful; see the notes after them.", "structure": {"origin_choice": 2, "cell": {"a": 3.939, "b": 9.548, "c": 3.236}, "sites": [["Cu", "4e", 0.25, 0.5845, 0.1773], ["Co", "2a", 0.25, 0.25, 0.3353], ["O", "2b", 0.25, 0.75, 0.5088], ["O", "4e", 0.25, 0.0922, 0.8829]], "relaxed_in": "r²SCAN+U (U = 2.3 eV on Co)", "starting_structure": "a measured one from the Crystallography Open Database"}, "values": {"magnetic_order": "antiferromagnetic", "kind_of_order_is_decided_in_this_method": true, "net_moment_μB_per_formula_unit": 0.0, "site_moments_μB": {"Cu": [0.54, -0.54], "Co": [2.56, -2.56], "O2": [0.09, -0.09]}, "list_of_orders": [{"order": "the ground state's order (spins opposed in all of the Co–Co pairs at 3.23 Å, all at 3.95 Å and half at 5.28 Å)", "energy_meV_per_magnetic_atom": -97}, {"order": "spins opposed in none of the Co–Co pairs at 3.23 Å, all at 3.95 Å and half at 5.28 Å", "energy_meV_per_magnetic_atom": -95}, {"order": "spins opposed in all of the Co–Co pairs at 3.23 Å, none at 3.95 Å and all at 5.28 Å (0.3 μB on only half of the Cu)", "energy_meV_per_magnetic_atom": -2.4}, {"order": "spins opposed in all of the Co–Co pairs at 3.23 Å, none at 3.95 Å and all at 5.28 Å (no moment on Cu)", "energy_meV_per_magnetic_atom": -0.7}, {"order": "parallel spins (no moment on Cu)", "energy_meV_per_magnetic_atom": 0}]}, "ground_state": {"method": "r²SCAN+U", "program": "dft", "energy_above_hull_meV_per_atom": 43}, "notes_on_the_results": {"notes": ["By their coarse meshes of k-points, the list's energies can be several meV off.", "Spins are opposed in half of the Cu–Cu pairs at 2.79 Å and in half of the Co–Cu pairs at 2.98 Å. The pairs that O bridges at over 140° are Co–O–Co at 3.94 Å (151°), all opposed; Cu–O–Cu at 3.94 Å (168°), all opposed; and Co–O–Cu at 4.20 Å (160°), all opposed.", "This is the lowest state found from 29 collinear starts. The list's distances and energies, per Cu or Co atom, are from rougher runs with fewer k-points, on the structure relaxed from parallel spins. With the two compared states relaxed and with the full k-points, this state lies 99 meV per Cu or Co atom below parallel spins. The list leaves out further states, from −90 up. In the list, the states at −2.4, −0.7 and 0 are metals.", "By our own fit to the orders' energies, the couplings compete. So a non-collinear order, which this search leaves out, may be lower.", "The electrons with a U may settle in several states, and this is the lowest that a search found in this cell.", "The crystal has moments on Cu, which has no U, and in our tests on such compounds the gap in r²SCAN+U was typically a third of HSE06's."]}}